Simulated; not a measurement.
{"formula": "RbUZrTe5", "space_group": "Pmma", "property": "altermagnetism and spin splitting", "method": {"name": "r²SCAN+rVV10", "program": "dft", "known_error": "Its classing of a given order agreed with a second analysis for all 137 antiferromagnets in our tests, so it is as sure as the calculated order and structure."}, "notes": ["These values belong to the calculated collinear order, which may well not be the real one, and another order would have others.", "The values leave out spin–orbit coupling.", "The remaining notes are on the crystal's structure and ground state.", "A partly filled 5f shell has several states in r²SCAN, and a calculation can end in one that is up to 0.1 eV per atom above the lowest, with another gap and another ranking of the magnetic orders. In our tests, r²SCAN's volumes for metals with moments on uranium ran from 4% too small to 7% too large.", "The moments on uranium are the spins alone, without the orbital moment, which opposes the spin and is usually as large or larger. The real moments on uranium, and their order, may be quite different, and in many such metals they vanish.", "DFT can miss strong correlation in the 5f bands of uranium, so the real states at the Fermi level may be quite different.", "r²SCAN+rVV10 can give a metal moments that are too large, or that the real one lacks, and can choose the wrong order."], "caution": "The crystal's structure or ground state is in some doubt; see the notes after the results.", "values": {"is_altermagnet": false, "largest_spin_moment_within_a_sphere_μB": 2.31}, "structure": {"cell": {"a": 6.276, "b": 8.246, "c": 10.555}, "sites": [["Rb", "2e", 0.25, 0, 0.2155], ["U", "2f", 0.25, 0.5, 0.6623], ["Zr", "2b", 0, 0.5, 0], ["Te", "2f", 0.25, 0.5, 0.2297], ["Te", "4h", 0, 0.2424, 0.5], ["Te", "4k", 0.25, 0.2438, 0.8803]], "relaxed_in": "r²SCAN+rVV10", "starting_structure": "a calculated one, made by putting other elements into a structure from the Materials Project or the Crystallography Open Database and relaxing it with the learned potential PET-OMat"}, "ground_state": {"method": "r²SCAN+rVV10", "program": "dft", "energy_above_hull_meV_per_atom": 14, "magnetic_order": "antiferromagnetic", "kind_of_order_is_decided_in_this_method": false}, "notes_on_the_results": {"notes": ["In the calculated order, spins are parallel out to 7.79 Å, and opposed in all of the U–U pairs at 8.25 Å and in all at 9.46 Å. The real crystal's pattern can be another.", "It isn't an altermagnet, since a translation takes one spin's atoms to the other's, which makes the two spins' bands the same at every k-point. None of the orders that were searched is one.", "The remaining notes are on the crystal's structure and ground state.", "The magnetic order is undecided, since the lowest states are too close to rank with confidence."]}}